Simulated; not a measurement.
{"formula": "Sb2Te2O7", "space_group": "C2/m", "property": "electronic permittivity and Born charges", "method": {"name": "HSE06 perturbation theory, with the ions held, on the structure from r²SCAN+rVV10", "program": "dft", "known_error": "In our tests of HSE06 on 19 crystals without moments, the electronic permittivity was typically 2% from the measured one, and at worst 35% too low."}, "notes": ["The indices and the reflectance, at normal incidence, hold well below the gap and above the vibrations, and the polarisability is by Clausius and Mossotti's relation. A single permittivity is a mean over directions, and the single index and the reflectance follow from the mean electronic permittivity. The principal indices are listed lowest first, and the birefringence is their spread.", "Tensors have x along a and y in the plane of a and b, and a Born tensor is that of the atom at its site's listed position, with a row for each direction of the field. An element's sites are numbered in the structure's order.", "The structure's stability wasn't tested in HSE06.", "The values leave out spin–orbit coupling.", "The remaining notes are on the crystal's structure and ground state.", "The gap in r²SCAN+rVV10 is typically 20 to 30% too narrow, by our tests."], "caution": "Some of these results are doubtful; see the notes after them.", "values": {"electronic_permittivity": 4.55, "refractive_index": 2.13, "principal_refractive_indices": [1.969, 2.079, 2.332], "birefringence": 0.363, "reflectance_below_the_gap": 0.131, "electronic_polarisability_Å3_per_formula_unit": 22.6, "electronic_permittivity_tensor": [[4.96, 0, 0.72], [0, 4.32, 0], [0.72, 0, 4.35]], "born_charges_e": [{"site": "Sb", "mean": 3.9, "tensor": [[4.64, 0, 1.25], [0, 3.42, 0], [0.83, 0, 3.63]]}, {"site": "Te", "mean": 4.34, "tensor": [[4.78, 0, 1.35], [0, 4.09, 0], [1.47, 0, 4.16]]}, {"site": "O1", "mean": -2.75, "tensor": [[-5.59, 0, -0.74], [0, -1.02, 0], [-2.56, 0, -1.64]]}, {"site": "O2", "mean": -2.28, "tensor": [[-1.97, 0, -0.65], [0, -2.63, 0], [-0.24, 0, -2.23]]}, {"site": "O3", "mean": -2.29, "tensor": [[-2.32, -0.28, -0.79], [0.39, -2.18, -1.06], [-0.39, -0.62, -2.37]]}]}, "structure": {"cell": {"a": 8.134, "b": 7.549, "c": 5.798, "beta": 100.29}, "sites": [["Sb", "4g", 0, 0.2847, 0], ["Te", "4i", 0.2443, 0, 0.5604], ["O", "2c", 0, 0, 0.5], ["O", "4i", 0.4768, 0, 0.2106], ["O", "8j", 0.2476, 0.1914, 0.7713]], "relaxed_in": "r²SCAN+rVV10", "starting_structure": "a calculated one from the Alexandria database"}, "ground_state": {"method": "r²SCAN+rVV10", "program": "dft", "energy_above_hull_meV_per_atom": 124, "magnetic_order": "none"}, "notes_on_the_results": {"notes": ["Those differ slightly, which adds to the error of any difference between the runs, and can by itself fail a check.", "The field's k-mesh was a little too coarse. So HSE06's response is corrected by two thirds of the change that r²SCAN shows from that mesh to a converged one, since HSE06's electronic permittivity changed by about that share in our tests. Uncorrected, the mean electronic permittivity is 4.49."]}, "run_times": {"this_property": ["HSE06 single point (11 atoms, 24 k-points): 5 s on 16 vCPUs (AMD EPYC).", "HSE06 DFPT permittivity and Born charges with their ground state (11 atoms, 24 k-points): 3.6 min on 16 vCPUs (AMD EPYC).", "r²SCAN DFPT permittivity and Born charges with their ground state (11 atoms, 24 k-points): 2.3 min on 4 vCPUs (Intel Xeon).", "r²SCAN DFPT permittivity and Born charges with their ground state (11 atoms, 96 k-points, further k-points of its own for the field's response): 25 s on 16 vCPUs (Intel Xeon).", "Together these used 74 vCPU-minutes."]}}